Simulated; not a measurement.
{"formula": "Sr2IrSn6", "space_group": "Amm2", "property": "electric field gradients and quadrupole couplings", "method": {"name": "r²SCAN", "program": "dft", "known_error": "These runs use's own PAW data, which differ from the ground state's."}, "notes": ["The gradients are for atoms at rest. Vzz is the tensor's principal value of largest size. A coupling is the size of eQVzz/h, for the isotope's tabulated quadrupole moment Q (Stone, IAEA, INDC(NDS)-0833, 2021). A site's number counts its element's sites in the structure's order.", "Spin–orbit coupling is left out, which can move the gradients at and beside Ir and Sn. In our tests it moved some heavy elements' by next to nothing, and Bi's in Bi₂Se₃ by over half.", "The remaining notes are on the crystal's structure and ground state.", "r²SCAN puts grey tin, the reference for Sn, about 0.1 eV per atom too far below white tin, the metal (against the real difference in Mehl et al., arXiv:2010.07168). So a metal's formation energy can be about 0.1 eV too high for each Sn atom, as our fit to measured intermetallics also finds, with a wide scatter. That changes its energy above the hull only where elemental Sn is a competing phase."], "values": {"sites": {"Sr1": {"Vzz_1e21_V_per_m2": 4.17, "asymmetry": 0.1, "isotope": "87Sr", "quadrupole_coupling_size_MHz": 30.7, "highest_NQR_line_MHz": 5.12}, "Sr2": {"Vzz_1e21_V_per_m2": 1.14, "asymmetry": 0.55, "isotope": "87Sr", "quadrupole_coupling_size_MHz": 8.41, "highest_NQR_line_MHz": 1.37}, "Ir": {"Vzz_1e21_V_per_m2": -13.3, "asymmetry": 0.53, "Vzz_axis": "along c (towards a neighbouring Sn)", "isotope": "191Ir", "quadrupole_coupling_size_MHz": 262, "highest_NQR_line_MHz": 137}, "Sn1": {"Vzz_1e21_V_per_m2": 23.4, "asymmetry": 0.08}, "Sn2": {"Vzz_1e21_V_per_m2": -16.8, "asymmetry": 0.2}, "Sn3": {"Vzz_1e21_V_per_m2": 22.5, "asymmetry": 0.19}, "Sn4": {"Vzz_1e21_V_per_m2": -16.3, "asymmetry": 0.47}, "Sn5": {"Vzz_1e21_V_per_m2": -10.1, "asymmetry": 0.46}, "Sn6": {"Vzz_1e21_V_per_m2": 8.24, "asymmetry": 0.28}}}, "structure": {"cell": {"a": 4.601, "b": 4.455, "c": 25.355}, "sites": [["Sr", "2a", 0, 0, 0], ["Sr", "2a", 0, 0, 0.3305], ["Ir", "2b", 0.5, 0, 0.5534], ["Sn", "2a", 0, 0, 0.6082], ["Sn", "2a", 0, 0, 0.7216], ["Sn", "2b", 0.5, 0, 0.1102], ["Sn", "2b", 0.5, 0, 0.2242], ["Sn", "2b", 0.5, 0, 0.4511], ["Sn", "2b", 0.5, 0, 0.8815]], "relaxed_in": "r²SCAN", "starting_structure": "a calculated one from the Alexandria database"}, "ground_state": {"method": "r²SCAN", "program": "dft", "energy_above_hull_meV_per_atom": 97, "magnetic_order": "none"}, "notes_on_the_results": {"notes": ["By Löwdin's projections in the DFT code, Ir's d orbitals hold 8.26 electrons, and dxy + dx²−y² − (dxz + dyz)/2 − dz² is −0.02, with z along the axis of Vzz. These counts move charge from anions to cations, so they compare only between sites with like neighbours, and to about 0.03 electron. A positive imbalance makes Vzz more positive, but uneven p orbitals, which aren't counted, often outweigh it.", "The gradient at Ir is less sure than the known error says.", "At Sr1, Sr2, Sn1, Sn2, Sn3, Sn4, Sn5 and Sn6, a coarser mesh of k-points may change the gradient by up to a quarter, or by 0.04 × 10²¹ V/m² where it is small."]}, "run_times": {"this_property": ["r²SCAN single point with electric field gradients (9 atoms, 1,600 k-points): 4.7 min on 4 vCPUs (Intel Xeon).", "r²SCAN single point with electric field gradients on a coarser k-mesh as a check (9 atoms, 720 k-points): 2.0 min on 4 vCPUs (Intel Xeon).", "r²SCAN single point (9 atoms, 432 k-points): 1.8 min on 4 vCPUs (Intel Xeon).", "Together these used 34 vCPU-minutes."]}}